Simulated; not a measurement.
{"formula": "Sr2RhPdAl4", "space_group": "Amm2", "property": "electric field gradients and quadrupole couplings", "method": {"name": "r²SCAN", "program": "our DFT code", "known_error": "In our tests on 74 crystals, 83 quadrupole couplings of various elements lay typically 10% from the measured ones, and within 25% four times in five, though small ones can be far off."}, "notes": ["The gradients are for atoms at rest. Vzz is the tensor's principal value of largest size. A coupling is the size of eQVzz/h, for the isotope's tabulated quadrupole moment Q (Stone, IAEA, INDC(NDS)-0833, 2021). A site's number counts its element's sites in the structure's order.", "The gradient at Pd is what is left of large parts that cancel. In our repeats of gradients over 0.3 × 10²¹ V/m² that passed our other checks, our DFT code's and VASP's sizes differed by over a quarter at 3 of 36 sites of Pd and 12 of 55 of Pt."], "caution": "Some of these results are doubtful; see the notes after them.", "values": {"sites": {"Sr1": {"Vzz_1e21_V_per_m2": -7.91, "asymmetry": 0.73, "isotope": "87Sr", "quadrupole_coupling_size_MHz": 58.3, "highest_NQR_line_MHz": 9.28}, "Sr2": {"Vzz_1e21_V_per_m2": -6.48, "asymmetry": 0.75, "isotope": "87Sr", "quadrupole_coupling_size_MHz": 47.8, "highest_NQR_line_MHz": 7.6}, "Rh": {"Vzz_1e21_V_per_m2": 8.38, "asymmetry": 0.04}, "Pd": {"Vzz_1e21_V_per_m2": 8.86, "asymmetry": 0.27, "isotope": "105Pd", "quadrupole_coupling_size_MHz": 141, "highest_NQR_line_MHz": 41.8}, "Al1": {"Vzz_1e21_V_per_m2": 3.31, "asymmetry": 0.33, "Vzz_axis": "at 78° to its shortest bond (to Rh)", "isotope": "27Al", "quadrupole_coupling_size_MHz": 11.7, "highest_NQR_line_MHz": 3.45}, "Al2": {"Vzz_1e21_V_per_m2": 3.03, "asymmetry": 0.24, "Vzz_axis": "at 76° to its shortest bond (to Rh)", "isotope": "27Al", "quadrupole_coupling_size_MHz": 10.8, "highest_NQR_line_MHz": 3.19}}}, "structure": {"cell": {"a": 7.378, "b": 4.243, "c": 11.401}, "sites": [["Sr", "2a", 0, 0, 0], ["Sr", "2b", 0.5, 0, 0.0931], ["Rh", "2a", 0, 0, 0.2647], ["Pd", "2b", 0.5, 0, 0.8259], ["Al", "4c", 0.1838, 0, 0.7305], ["Al", "4c", 0.308, 0, 0.3618]], "relaxed_in": "r²SCAN", "starting_structure": "a calculated one from the Open Quantum Materials Database"}, "ground_state": {"method": "r²SCAN", "program": "our DFT code", "energy_above_hull_meV_per_atom": 13, "magnetic_order": "none"}, "notes_on_the_results": {"notes": ["By Löwdin's projections, Al1's p orbital along the axis of Vzz holds 0.69 electrons, and the two across it 0.76 each on average; Al2's p orbital along the axis of Vzz holds 0.71 electrons, and the two across it 0.77 each on average. These counts move charge from anions to cations, so they compare only between sites with like neighbours, and to about 0.03 electron. In our tests an imbalance of under 0.2 electron followed the gradient poorly.", "At Sr1, Sr2, Rh and Pd, a coarser mesh of k-points may change the gradient by up to a quarter, or by 0.04 × 10²¹ V/m² where it is small."]}, "run_times": {"this_property": ["Our DFT code, r²SCAN single point with electric field gradients, 2 runs (8 atoms): 17 s (1,120 k-points) and 22 s (2,240 k-points) on 16 vCPUs (AMD EPYC).", "Our DFT code, r²SCAN single point (8 atoms, 540 k-points): 32 s on 4 vCPUs (AMD EPYC).", "Together these used 13 vCPU-minutes."]}}